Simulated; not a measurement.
{"formula": "K4YNp3Se8", "space_group": "R-3m", "property": "Bader charges", "method": {"name": "r²SCAN+rVV10, with Bader's analysis of the density", "program": "our DFT code", "known_error": "In our tests on over 100 crystals, our DFT code's and VASP's mean charges of an element differed by 0.01 e in the median, and by about 0.3 e at most, in perchlorates, where our DFT code's match a calculation with all the electrons."}, "notes": ["A Bader charge is not an oxidation state: in a salt it's usually smaller, and in an alloy it also counts how the atoms share the space.", "Our own script averages the atoms' charges, and gives any maximum of the density on a bond between two like atoms of a non-metal or metalloid to those atoms.", "The values leave out spin–orbit coupling.", "The remaining notes are on the crystal's structure and ground state.", "A partly filled 5f shell has several states in r²SCAN, and a calculation can end in one that is up to 0.1 eV per atom above the lowest, with another gap and another ranking of the magnetic orders.", "The ground state's moments on neptunium are the spins alone, without the orbital moments that spin–orbit coupling brings. The real moments on neptunium, and their order, may be quite different, or they may vanish.", "r²SCAN puts the filled 5f levels of neptunium too high and the empty ones too low, so the real gap may be much wider than r²SCAN's.", "The ground state's two gaps alone don't show whether spin–orbit coupling has inverted the bands.", "With spin–orbit coupling a gap in r²SCAN+rVV10 is usually too narrow, unless the bands are inverted, so it needn't be nearer the real one than the gap without.", "r²SCAN+rVV10 can choose the wrong magnetic order, or give one to a crystal that really has none."], "structure": {"cell": {"a": 8.553, "c": 22.655}, "sites": [["K", "3a", 0, 0, 0], ["K", "9e", 0.5, 0, 0], ["Y", "3b", 0, 0, 0.5], ["Np", "9d", 0.5, 0, 0.5], ["Se", "6c", 0, 0, 0.2377], ["Se", "18h", 0.1635, 0.8365, 0.5702]], "relaxed_in": "r²SCAN+rVV10", "starting_structure": "a calculated one from the Alexandria database"}, "values": {"mean_charges_e": {"K": 0.8, "Y": 1.97, "Np": 1.8, "Se": -1.32}, "mean_basin_volumes_Å3": {"K": 21.4, "Y": 15.6, "Np": 22.3, "Se": 38.8}}, "ground_state": {"method": "r²SCAN+rVV10", "program": "our DFT code", "energy_above_hull_meV_per_atom": 0, "magnetic_order": "ferromagnetic"}, "run_times": {"this_property": ["Our DFT code, r²SCAN+rVV10 single point with Bader charges (16 atoms, 256 k-points, spin-polarised): 7.1 min on 16 vCPUs (Intel Xeon)."]}}